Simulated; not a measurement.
{"formula": "MnCuZnGa", "space_group": "Pmmm", "property": "relaxed structure and formation energy", "method": {"name": "r²SCAN", "program": "dft", "known_error": "On magnetic metals in our tests, it missed measured formation enthalpies by 0.08 eV per atom and volumes by 2% on average. Its competing phases and elements may have used any of our builds. Put on one zero, their energies agreed within 0.13 meV per atom in nine of ten, but about one magnetic run in fifty ended in another state."}, "notes": ["A learned potential took the relaxation's first steps, and DFT finished it. No distortion of lower symmetry was looked for, except any that an order of spins or orbitals brings, so the crystal may be unstable against one.", "The hull is built from a list of measured and predicted phases of these elements, in the same method. Most of those were relaxed by a learned potential and then loosely by DFT, which in a few left the potential's cell as it was.", "In our tests the cohesive energies of 22 transition metals missed by 0.4 eV per atom on average, and a compound carries its elements' errors in proportion.", "The states at the Fermi level are averaged over about 0.1 eV.", "Our list of phases has no other structure of this formula, so none was compared.", "r²SCAN can give a metal moments that are too large, or that the real one lacks, and can choose the wrong order."], "values": {"formation_energy_eV_per_atom": -0.146, "energy_above_hull_meV_per_atom": 32, "cohesive_energy_eV_per_atom": 3.0, "band_gap_eV": 0.0, "states_at_fermi_level_per_eV_per_atom": 0.26, "unenhanced_sommerfeld_coefficient_mJ_per_K2_per_mol_of_atoms": 0.61, "density_g_per_cm3": 7.85, "volume_Å3_per_atom": 13.42, "magnetic_order": "antiferromagnetic", "kind_of_order_is_decided_in_this_method": true, "net_moment_μB_per_formula_unit": 0.0, "dimensions_of_bonding": 3, "is_polar": false, "nearest_neighbours_Å": {"Cu–Zn": 2.63, "Mn–Ga": 2.63}, "neighbours": {"Mn": "4 Ga at 2.63 Å, 4 Zn at 2.67 Å and 4 Cu at 2.69 Å [cuboctahedron]", "Cu": "4 Zn at 2.63 Å, 4 Ga at 2.67 Å and 4 Mn at 2.69 Å [cuboctahedron]", "Zn": "4 Cu at 2.63 Å, 4 Mn at 2.67 Å and 4 Ga at 2.69 Å [cuboctahedron]", "Ga": "4 Mn at 2.63 Å, 4 Cu at 2.67 Å and 4 Zn at 2.69 Å [cuboctahedron]"}, "shortest_distances_of_other_pairs_Å": {"Mn–Mn": 3.7, "Cu–Cu": 3.7, "Zn–Zn": 3.7, "Ga–Ga": 3.7}, "lowest_mixture_of_other_formulas": [{"formula": "Cu5Zn8", "space_group": "I-43m", "share_of_atoms": 0.406, "formation_energy_eV_per_atom": -0.126, "structure_is_from": "the Materials Project"}, {"formula": "MnGa", "space_group": "P4/mmm", "share_of_atoms": 0.312, "formation_energy_eV_per_atom": -0.236, "structure_is_from": "the Materials Project"}, {"formula": "MnCuGa", "space_group": "P6_3/mmc", "share_of_atoms": 0.281, "formation_energy_eV_per_atom": -0.19, "structure_is_from": "Alexandria"}], "energy_above_that_mixture_meV_per_atom": 32}, "structure": {"cell": {"a": 3.697, "b": 3.756, "c": 3.865}, "sites": [["Mn", "1a", 0, 0, 0], ["Cu", "1g", 0, 0.5, 0.5], ["Zn", "1d", 0.5, 0, 0.5], ["Ga", "1f", 0.5, 0.5, 0]], "relaxed_in": "r²SCAN", "before_relaxation": {"source": "a calculated one from the Alexandria database", "space_group": "Pmmm", "cell": {"a": 3.558, "b": 3.813, "c": 3.968}, "sites": [["Mn", "1a", 0, 0, 0], ["Cu", "1g", 0, 0.5, 0.5], ["Zn", "1d", 0.5, 0, 0.5], ["Ga", "1f", 0.5, 0.5, 0]]}}, "notes_on_the_results": {"notes": ["The formation energy is relative to antiferromagnetic δ-Mn (lower in r²SCAN than its usual form), fcc Cu, hcp Zn and α-Ga.", "Its electrons could fill whole bands, but these overlap the next by at least 1.77 eV."]}, "run_times": {"relaxation_and_ground_state": ["The learned potential PET-OMat, first guess at the structure, which DFT may not use (4 atoms): 9 s on 4 vCPUs (AMD EPYC).", "r²SCAN single point, 14 runs (spin-polarised): from 8 s (4 atoms, 180 k-points) to 19 s (8 atoms, 7×7×7 k-mesh, light settings) on 4 vCPUs (AMD EPYC), summing to 3.3 min.", "r²SCAN single point (8 atoms, 800 k-points, spin-polarised): 15 s on 16 vCPUs (AMD EPYC).", "r²SCAN relaxation, 5 runs (spin-polarised): from 12 s (4 atoms, 686 k-points, 7 steps) to 33 s (4 atoms, 3,744 k-points, 7 steps) on 16 vCPUs (AMD EPYC), summing to 1.7 min.", "r²SCAN single point with band energies (8 atoms, 800 k-points, bands at 329 k-points, spin-polarised): 23 s on 16 vCPUs (AMD EPYC).", "Together these used 51 vCPU-minutes."]}}